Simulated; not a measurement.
{"formula": "MgHg2Se3", "space_group": "Imm2", "property": "point defect", "of": {"defect": "Hg vacancy"}, "method": {"name": "HSE06 supercell at one k-point, with the atoms held where r²SCAN+rVV10 left them after a search in PBEsol, and corrected for its size", "program": "VASP 6.6.1, with our DFT code for the band gap and the permittivities, and pydefect 0.10.1 for the correction"}, "caution": "Some of these results are doubtful; see the notes after them.", "values": {"host_band_gap_eV": 0.97, "stable_charges": [4, 2, 0, -2], "further_charges_may_be_stable": true, "transition_levels": [{"charges": "+4/+2", "above_valence_band_eV": null, "below_conduction_band_eV": null}, {"charges": "+2/0", "above_valence_band_eV": null, "below_conduction_band_eV": null}, {"charges": "0/-2", "above_valence_band_eV": 0.64, "below_conduction_band_eV": 0.33}]}, "structure": {"cell": {"a": 4.314, "b": 12.865, "c": 6.041}, "sites": [["Mg", "2a", 0, 0, 0], ["Hg", "4d", 0, 0.3343, 0.0058], ["Se", "2b", 0, 0.5, 0.2712], ["Se", "4d", 0, 0.1619, 0.2479]], "relaxed_in": "r²SCAN+rVV10", "starting_structure": "a calculated one from the Alexandria database"}, "ground_state": {"method": "r²SCAN+rVV10", "program": "our DFT code", "energy_above_hull_meV_per_atom": 36, "magnetic_order": "none"}, "notes_on_the_results": {"notes": ["Charges from +4 to −2 were calculated, in a supercell of 48 atoms whose images lie 10.5 Å apart. There, at one mean-value k-point, away from Γ, VASP relaxed 34 defect structures with PBEsol, and then, with r²SCAN+rVV10, the best at each charge that the defect held. A relaxation stops, often at its first step in the second functional, once it is predicted to gain under 4 meV more in the first or 8 meV in the second, and that gain is counted. One that runs out of steps may have up to 50 meV left. The size correction (after Kumagai and Oba) uses a static permittivity of 14.3 to 16.9 by axis, from our DFT code's perturbation theory with r²SCAN. That functional gives this crystal a direct gap of only 0.53 eV, so the permittivity is a rough one, from a coarse k-mesh that avoids the points of high symmetry.", "VASP then ran HSE06 on eight of the defect's structures and on the perfect cell, with the atoms held. Those are the states that were stable in r²SCAN or might become so, and the hybrid hasn't tested any other charge. The valence-band top is the perfect cell's highest level, moved by r²SCAN's step from its k-point to the true top, and the gap of 1.0 eV is HSE06's by our DFT code. These values leave out spin–orbit coupling, which narrows the ground state's gap by 0.08 eV.", "A hybrid can put a charge's structures and spins in another order than r²SCAN+rVV10 does, and tends to favour bonds between anions. So any other one that r²SCAN+rVV10 had relaxed was to be repeated too, if by r²SCAN+rVV10's differences of energy it would come within 0.2 eV of being stable in HSE06, or within 0.8 eV where it has more such bonds than r²SCAN+rVV10's choice. That added one run, at a charge of +2, but that changes none of the stable states.", "As the Fermi level rises through the gap, the defect's charge goes from +4 to +2, then 0, then −2. (0/−2) lies 0.64 eV above the valence-band top and 0.33 eV below the conduction-band bottom.", "At a charge of −2, its 4 nearest Se (at first 2.66 Å away) move about 0.3 Å inwards. At a charge of 0, one Se atom nearby moves 1.0 Å towards the site, and then has 1 Se at 2.41 Å, 1 Mg at 2.65 Å and 1 Hg at 2.71 Å, while one other Se atom moves 0.9 Å towards the site. At a charge of +2, one Se atom nearby moves 3.4 Å, into the empty site, and then has 3 Se at 2.55 to 2.64 Å. At a charge of +4, one Se atom nearby moves 2.2 Å, into the empty site, and then has 2 Se at 2.28 to 2.39 Å, while one other Se atom moves 2.2 Å towards the site, and 4 atoms have between them formed 3 Se–Se bonds of 2.28 to 2.39 Å.", "At a charge of 0 or above, the vacancy's holes can bond the anions around it in many ways. So further starting structures brought those anions together, or moved one towards the empty site. The most promising new structures, if any, were also relaxed in r²SCAN+rVV10, and count where it finds them clearly lower. A still lower one isn't ruled out. That near the valence-band top, and at so high a charge, (+4/+2) may not lie in the gap at all, given the error of the correction for the cell's size.", "At a charge of +2 it has in effect become Se on Hg's site beside a vacancy of Se. No barrier to that change was calculated, so a plain vacancy may persist, with other levels. Only the nearest neighbours are listed, so longer bonds may be left out.", "The study in r²SCAN has these doubts, which the hybrid hasn't tested. With the Fermi level at the valence-band top, Mg on Hg's site and a distant vacancy of Mg together cost 1.0 eV less, so there this vacancy may turn into such a pair.", "Separate calculations, on this crystal or similar ones, suggest that, at a charge of +4, +3, +2 or 0, the vacancy may have a lower structure than this search found. So the values that this is estimated to change most aren't given, and others may be off by some tenths of an eV. The other values and notes are for the structures that were found, which may persist behind a barrier that wasn't calculated.", "The remaining notes are on the crystal's structure and ground state.", "In r²SCAN+rVV10, a gap as narrow as this crystal's is often half the real one, or less."], "on_the_method": {"known_error": "This sort of defect wasn't checked systematically, but donors' levels deeper than 0.1 eV were 0.3 eV from measured ones on average, and anion vacancies' 0.5 eV."}}, "run_times": {"this_property": ["Our DFT code, r²SCAN single point, 2 runs (6 atoms): 7 s (72 k-points) and 12 s (240 k-points) on 4 vCPUs (Intel Xeon 6975P-C).", "Our DFT code, r²SCAN single point with band energies, 2 runs (6 atoms, 135 k-points): 13 s (bands at 4 k-points) and 34 s (bands at 136 k-points) on 4 vCPUs.", "Our DFT code, HSE06 single point (6 atoms, 135 k-points): 59 s on 16 vCPUs (AMD EPYC).", "Our DFT code, r²SCAN single point with band energies (6 atoms, 135 k-points, bands at 4 k-points): 7 s on 4 vCPUs (AMD EPYC).", "Our DFT code, r²SCAN DFPT permittivity and Born charges with their ground state (6 atoms, 48 k-points): 3.3 min on 4 vCPUs (Intel Xeon 6975P-C).", "Our DFT code, r²SCAN DFPT Γ-point phonons with their ground state (6 atoms, 48 k-points): 7.2 min on 4 vCPUs (AMD EPYC).", "pydefect, finite-size charge corrections, 47 runs: 2 to 4 s each on 4 vCPUs, summing to 2.0 min.", "Its runs, timed or not, include those on the perfect crystal, and the semilocal search for the defect's structures."]}}